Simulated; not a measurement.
{"formula": "YCuAu", "space_group": "P-6m2", "property": "orbital make-up of the electronic states", "method": {"name": "r²SCAN, with Löwdin's projections of the states", "program": "our DFT code", "known_error": "In our tests on 61 crystals, our DFT code and VASP agreed within 0.05 eV on a centre and 1 point on a share nine times in ten, but another choice of orbitals often changes a share by 10 to 60% of itself, and typically moves a centre by 0.1 eV, or by 0.3 for an early metal's d and 0.7 for a metal's p."}, "notes": ["Our DFT code projects the states on free atoms' orbitals, made orthogonal by Löwdin's method, and our own script averages over energy, so counts and shares are approximate.", "A shell's centre is the mean energy of the middle 80% of its filled states, over all its element's atoms, and its marks are the means around their 10% and 90% points. Its count includes its share of the bonds, so a formally empty shell has one too.", "Energies are from the Fermi level, and states are counted down to −12 eV, or −17 for Y 4d. A shell may have gaps between its marks, so its centre is a mean and needn't be a level. Weight in a distant band can pull a mark far out, and the centre too.", "Densities of states are of both spins, and are converged to about 5%, except beside narrow peaks and in dips. Those at the Fermi level are averaged over about 0.1 eV, so beside a steep edge they take in its tail.", "The rest of the states lies in shells that aren't named, such as most elements' outer s, or in no orbital, as between the atoms. Most metals' empty p shells aren't projected on, so their neighbours' counts and shares take in part of that weight.", "The d shell of Y is wide enough to take in part of the neighbours' states, so its weight in the filled states and at the Fermi level can be too high.", "These states are calculated without spin–orbit coupling, which would split Au 5d."], "values": {"filled_shells": {"Y 4d": {"electrons_per_atom": 2.1, "centre_eV": -2.64, "lower_mark_eV": -5.8, "upper_mark_eV": -0.2}, "Cu 3d": {"electrons_per_atom": 9.7, "centre_eV": -2.86, "lower_mark_eV": -4.1, "upper_mark_eV": -2.2}, "Au 5d": {"electrons_per_atom": 9.6, "centre_eV": -5.2, "lower_mark_eV": -5.8, "upper_mark_eV": -3.5}}, "states_at_the_fermi_level_per_eV_per_atom": 0.52, "mean_states_per_eV_per_atom_in_ranges_from_the_fermi_level": {"−1.5 to 0 eV": 0.43, "−0.3 to 0 eV": 0.59, "0 to 0.3 eV": 0.53, "0 to 1.5 eV": 0.68}, "shares_at_the_fermi_level_percent": {"Y 4d": 53, "Cu 3d": 5, "Au 5d": 4, "the rest": 38}, "states_at_the_fermi_level_per_eV_per_atom_of_its_element": {"Y 4d": 0.83, "Cu 3d": 0.072, "Au 5d": 0.058}}, "structure": {"cell": {"a": 4.414, "c": 3.554}, "sites": [["Y", "1a", 0, 0, 0], ["Cu", "1d", "1/3", "2/3", 0.5], ["Au", "1f", "2/3", "1/3", 0.5]], "relaxed_in": "r²SCAN", "starting_structure": "a calculated one from the Alexandria database"}, "ground_state": {"method": "r²SCAN", "program": "our DFT code", "energy_above_hull_meV_per_atom": 53, "magnetic_order": "none"}, "notes_on_the_results": {"notes": ["Within 1.5 eV of the Fermi level the density of states, per eV and atom and averaged over about 0.1 eV, is highest (0.88) at +1.15 eV. Within 1.5 eV of the Fermi level it is lowest (0.28) at −0.80 eV."]}, "run_times": {"this_property": ["Our DFT code, r²SCAN single point with density of states (3 atoms, 810 k-points, 5,491-point k-mesh for the density of states): 25 s on 4 vCPUs (AMD EPYC)."]}}